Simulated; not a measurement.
{"step": "Ta(CH3O)5(NH)* + H* → Ta(CH3O)4(NH)* + CH3OH*", "face": "ε-TaN(10-11)", "about": "Part of a network of reactions for the thermal atomic layer deposition of TaN on itself. The slab was cut from the crystal at rev-vdW-DF2's lattice (a = 5.210, c = 2.913 Å), and is 9.2 Å thick, with its lowest 58% of atoms held and N outermost. In rev-vdW-DF2 it had the lowest surface energy of 12 endings with the film's own formula, of 4 low-index faces that aren't polar, each in its smallest cell. In rev-vdW-DF2's tests of this slab with Cl, CO and an adatom, a finer k-mesh than the energies' moved an energy of adsorption by up to 0.02 eV (0.7%), a wider cell (where the site was the same) by 0.006 eV (0.3%), and more held layers by 0.03 eV (1.1%), where the percentages are of those energies' mean size. Vibrations are taken on a rigid slab, so by the reduced mass the stretch of a bond to one of its N, other than H's, can be a quarter or more too low. The film is taken to be this form of the crystal, though it may grow in another, or be amorphous.", "method": "Plane-wave PAW DFT in our DFT code. rev-vdW-DF2 made the structures and vibrations, from starts that learned potentials proposed, and r²SCAN+rVV10, optB88-vdW and RPBE are single points on those structures. optB88-vdW is close kin to rev-vdW-DF2, so their agreement shows little, and RPBE has no dispersion, so it binds large fragments too weakly. A star marks what is adsorbed. Each fragment is alone in its cell on a clean face, where a film that grows is crowded and rough. Energies are electronic, with no zero-point energy unless they say so. The slab is Ta84N84, with its lowest 98 atoms held, in a cell of 1.96 nm² by 27.5 Å, with a dipole correction. Its k-mesh is 2×2 shifted for structures and 2×2 shifted for energies, which are extrapolated from a Gaussian smearing of 0.2 eV. Each energy had a search for lower electronic states. rev-vdW-DF2's also tested for a magnet, and the other methods have spin only where it found one. Wavenumbers are with the slab held still, so by the reduced mass the stretch of a bond to one of its atoms is too low, by up to about half where that atom is much the lighter. Reactants and products are each at their lowest found, and apart, from runs that aren't among those timed here. Atoms count as bonded within 1.22 times the sum of their covalent radii plus 0.1 Å, and hollows of different stacking aren't told apart.", "search": "The learned potential PET-MAD began 18 scans and 40 guesses with the bonds half made, and refined the lowest, which it also tried at 24 other places. Another learned potential climbed from 32 copies of the lowest tops. DFT tried 2 of the lowest paths, and a lower one may exist. Moves between sites and conformers are taken to be faster than the step. One calculator jumped between all these structures, which is the likely cause of any warning on its trajectory's energy.", "known_errors": ["Against 15 barriers of small molecules on Ru, Rh, Ir and NiAl, derived from measurements (three are those of functionals that match molecular beams, one of them RPBE), the mean absolute error was 0.41 eV (46% of the mean size) in rev-vdW-DF2, 0.50 (55%) in r²SCAN+rVV10, 0.35 (39%) in optB88-vdW and 0.16 (18%) in RPBE. On average rev-vdW-DF2 put the 7 from the gas 0.56 eV (77%) too low, the 5 splittings on the surface 0.29 eV (31%) too low and the 3 recombinations 0.28 eV (22%) too high. In rev-vdW-DF2, 29 differences between them of over 0.2 eV (0.87 on average) were 58% off, and 86% had the right sign. So rev-vdW-DF2 missed our pass mark (0.2 eV and 25%, with differences under 50% off and 85% right in sign). RPBE met it. Trends between faces are barely tested. No measured case had a halogen, a precursor or a large ligand, or was on Mo or a silicide.", "In all 26 whole reactions that were checked against tabulated enthalpies (of metal halides, carbonyls and RuO₄), all four methods put the way from the gaseous precursor to the film too far uphill, by a mean 1.6 to 1.9 eV a molecule (47% to 57% of the mean size). Their spread doesn't show this error, and how it's shared among the steps is unknown.", "A random 162 steps were searched again on PET-MAD alone, about three times as hard and from another seed. In rev-vdW-DF2 its top was over 0.1 eV lower (about 14% of a typical barrier) in 24, and that much higher in 11. Only 10 of the lower ones were converged saddles that lead to the products, and those were at most 0.5 eV lower.", "As a test of the program alone, VASP made r²SCAN+rVV10 single points on the same structures for 1099 steps of smaller fragments without spin. Its barriers differed from our DFT code's by a mean 0.004 eV (0.6% of their mean size), and by at most 0.03."], "outcome": "The top is a saddle that was converged on DFT's forces, with a negative curvature along its mode. DFT relaxations from its two sides gave the structures before and after it. Those could stop at 0.05 eV/Å, so either may be a shelf and no true minimum.", "reaction_energy_eV": {"rev-vdW-DF2": 0.43, "r²SCAN+rVV10": 0.51, "optB88-vdW": 0.54, "RPBE": 0.41, "range": "0.13 eV, 28% of their mean size (0.11 eV without RPBE)", "signs": "agree"}, "in_rev-vdW-DF2": {"apart": {"Ta(CH3O)5(NH)*": "Ta to 4 Ta; O to 1 Ta (×3); N to 2 Ta", "H*": "H to 2 Ta", "Ta(CH3O)4(NH)*": "Ta to 2 N and 4 Ta; O to 1 Ta (×3); N to 2 Ta", "CH3OH*": "O to 1 Ta"}, "along_the_path": {"before": {"eV_against_the_top_on_the_structures_mesh": -0.6, "parting_Ta1–O21_Å": 2.1, "forming_O21–H29_Å": 2.44, "bonded": "Ta to 4 Ta; O to 2 Ta; O to 1 Ta (×2); N to 2 Ta; H to 1 N"}, "top": {"eV_against_the_top_on_the_structures_mesh": 0.0, "parting_Ta1–O21_Å": 2.28, "forming_O21–H29_Å": 1.24, "bonded": "Ta to 3 Ta; O to 2 Ta; O to 1 Ta (×2); N to 2 Ta; H to 1 N and 1 Ta"}, "after": {"eV_against_the_top_on_the_structures_mesh": -0.52, "parting_Ta1–O21_Å": 3.42, "forming_O21–H29_Å": 0.99, "bonded": "Ta to 1 N and 2 Ta; O to 2 Ta; O to 1 Ta (×2); N to 2 Ta"}}, "at_the_top": {"bonds_to_the_slab_Å": {"Ta1–Ta(s)": [3.15, 3.23, 3.3], "O6–Ta(s)": [2.22, 2.3], "O11–Ta(s)": [2.12], "O21–Ta(s)": [2.32], "N27–Ta(s)": [2.15, 2.18], "H29–N(s)": [1.28], "H29–Ta(s)": [2.24]}, "own_bonds_Å": {"Ta1–O6": 2.39, "C2–O6": 1.45, "Ta1–O11": 2.12, "C7–O11": 1.44, "Ta1–O16": 1.9, "C12–O16": 1.41, "Ta1–O21": 2.28, "C17–O21": 1.44, "Ta1–O26": 1.92, "C22–O26": 1.41, "Ta1–N27": 2.06, "O21–H29": 1.24}, "bader_charge_e": -1.09, "bader_charges_e": {"Ta1": 2.42, "C2": 0.46, "O6": -1.16, "C7": 0.47, "O11": -1.17, "C12": 0.52, "O16": -1.11, "C17": 0.46, "O21": -1.15, "C22": 0.52, "O26": -1.1, "N27": -1.39}, "work_function_eV": {"clean": 4.27, "with_it": 3.51}, "d_band_centre_of_the_bonded_atoms_when_clean_eV": 0.9, "largest_move_of_a_slab_atom_Å": 0.2, "wavenumbers_cm-1": "1056i 41 47 62 65 92 98 101 110 122 130 132 145 159 183 191 197 206 228 230 237 249 271 278 318 320 356 370 373 398 423 454 475 483 521 532 606 707 951 970 984 1023 1073 1093 1113 1119 1123 1124 1132 1132 1133 1137 1140 1143 1186 1397 1405 1406 1412 1413 1417 1418 1423 1428 1429 1433 1436 1438 1441 1446 1490 2871 2904 2905 2916 2926 2939 2965 2971 2976 2985 2990 3015 3016 3042 3070 3318"}}, "notes": ["Whatever has over nine atoms other than H is in a wider cell than the rest. Each energy is taken against its own cell's clean slab.", "Past the top further bonds part, to give Ta(CH3O)3(NH)* + CH3OH* + CH3O*, so the path doesn't end at the equation's products, and any backward rate follows only from detailed balance."], "run_times": ["a search for a fragment's poses with the learned potential PET-MAD (196 atoms): 5,079 s on 16 vCPUs (Intel Xeon).", "a search for a step's saddles with the learned potential PET-MAD (197 atoms): 6,643 s on 16 vCPUs (AMD EPYC).", "rev-vdW-DF2 search for a saddle and its ends in our DFT code, with the learned potential PET-MAD choosing the steps (197 atoms): 13,617 s on 16 vCPUs (Intel Xeon).", "rev-vdW-DF2 relaxation of a slab in our DFT code (168 atoms): 202 s on 16 vCPUs (Intel Xeon).", "a run of our DFT code that needed more memory, 2 runs (168 to 197 atoms): 312 to 682 s each on 16 vCPUs (AMD EPYC).", "rev-vdW-DF2 single point on a slab in our DFT code, with a search for lower electronic states, 2 runs (168 to 197 atoms): 528 to 890 s each on 32 vCPUs (AMD EPYC).", "r²SCAN+rVV10 single point on a slab in our DFT code, with a search for lower electronic states, 2 runs (168 to 197 atoms): 601 to 1,000 s each on 16 vCPUs (AMD EPYC, Intel Xeon).", "optB88-vdW single point on a slab in our DFT code, with a search for lower electronic states, 2 runs (168 to 197 atoms): 467 to 496 s each on 16 vCPUs (Intel Xeon).", "RPBE single point on a slab in our DFT code, with a search for lower electronic states, 2 runs (168 to 197 atoms): 190 to 431 s each on 16 vCPUs (Intel Xeon).", "rev-vdW-DF2 single point on a slab in our DFT code, with a search for lower electronic states (168 atoms): 192 s on 16 vCPUs (AMD EPYC).", "searches for saddles and their ends with a learned potential, and not DFT (197 atoms): 50 s on one shared H100.", "rev-vdW-DF2 force constants of an adsorbate by finite differences in our DFT code, 5 runs (197 atoms): 3,800 to 10,393 s each on 16 vCPUs (AMD EPYC, Intel Xeon)."]}